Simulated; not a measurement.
{"formula": "MgCoSn2V3(PO4)6", "space_group": "P1", "property": "Bader charges", "method": {"name": "r²SCAN+U (U = 2.3 eV on Co and 1 eV on V), with Bader's analysis of the density", "program": "our DFT code", "known_error": "In our tests on over 100 crystals, our DFT code's and VASP's mean charges of an element differed by 0.01 e in the median, and by about 0.3 e at most, in perchlorates, where our DFT code's match a calculation with all the electrons."}, "notes": ["Sites are numbered by element in the order of the structure's list, and are given only where an element's atoms differ by 0.05 e or more.", "A Bader charge is not an oxidation state: in a salt it's usually smaller, and in an alloy it also counts how the atoms share the space.", "Our own script averages the atoms' charges, and gives any maximum of the density on a bond between two like atoms of a non-metal or metalloid to those atoms.", "The values leave out spin–orbit coupling.", "The remaining notes are on the crystal's structure and ground state.", "In our tests on oxides, the gap in r²SCAN with a U missed measured ones by 0.5 eV on average, and was about as often too wide as too narrow.", "r²SCAN+U can choose the wrong magnetic order, or give one to a crystal that really has none."], "caution": "The crystal's structure or ground state is in some doubt; see the notes after the results.", "structure": {"cell": {"a": 8.341, "b": 8.408, "c": 9.073, "alpha": 90.27, "beta": 117.14, "gamma": 119.06}, "sites": [["Mg", "1a", -0.0086, -0.0052, -0.0009], ["Co", "1a", 0.2963, 0.2732, 0.895], ["Sn", "1a", 0.4656, 0.915, 0.8126], ["Sn", "1a", 0.6131, 0.4263, 0.406], ["V", "1a", 0.2795, 0.7437, 0.3934], ["V", "1a", 0.8782, 0.0706, 0.2843], ["V", "1a", 0.9009, 0.5675, 0.8031], ["P", "1a", 0.0763, 0.4452, 0.5831], ["P", "1a", 0.0943, 0.3805, 0.0988], ["P", "1a", 0.3641, 0.9372, 0.0907], ["P", "1a", 0.364, 0.1545, 0.5827], ["P", "1a", 0.7859, 0.8723, 0.5934], ["P", "1a", 0.8086, 0.6665, 0.0946], ["O", "1a", 0.008, 0.6966, 0.2621], ["O", "1a", 0.175, 0.1399, 0.4255], ["O", "1a", 0.2058, 0.5079, 0.2809], ["O", "1a", 0.1983, 0.6511, 0.567], ["O", "1a", 0.219, 0.7835, 0.9103], ["O", "1a", 0.2358, 0.4192, 0.7272], ["O", "1a", 0.2565, 0.3878, 0.0623], ["O", "1a", 0.2941, 0.0776, 0.0767], ["O", "1a", 0.3466, 0.1222, 0.7443], ["O", "1a", 0.3536, 0.8484, 0.233], ["O", "1a", 0.3993, 1.0016, 0.5376], ["O", "1a", 0.5549, 0.7988, 0.5509], ["O", "1a", 0.565, 0.3542, 0.6275], ["O", "1a", 0.5904, 0.033, 0.1201], ["O", "1a", 0.6192, 0.4718, 0.0445], ["O", "1a", 0.7916, 0.836, 0.127], ["O", "1a", 0.8081, 0.6968, 0.6144], ["O", "1a", 0.8096, 0.93, 0.4454], ["O", "1a", 0.8721, 0.7114, 0.9537], ["O", "1a", 0.9078, 0.4417, 0.6211], ["O", "1a", 0.94, 0.4216, 0.9568], ["O", "1a", 0.9534, 0.1739, 0.0999], ["O", "1a", 0.9408, 0.3031, 0.4068], ["O", "1a", 0.9467, 0.0252, 0.7688]], "relaxed_in": "r²SCAN+U (U = 2.3 eV on Co and 1 eV on V)", "starting_structure": "a calculated one from the Materials Project"}, "values": {"mean_charges_e": {"Mg": 1.77, "Co": 1.53, "Sn": 1.54, "V": 2.16, "P": 3.89, "O": -1.51}, "charges_of_unlike_sites_e": {"V1": 2.33, "V2": 2.11, "V3": 2.05, "O1": -1.4, "O2": -1.51, "O3": -1.44, "O4": -1.47, "O5": -1.5, "O6": -1.53, "O7": -1.54, "O8": -1.6, "O9": -1.51, "O10": -1.47, "O11": -1.51, "O12": -1.42, "O13": -1.5, "O14": -1.51, "O15": -1.53, "O16": -1.55, "O17": -1.5, "O18": -1.53, "O19": -1.55, "O20": -1.48, "O21": -1.47, "O22": -1.58, "O23": -1.5, "O24": -1.59}, "mean_basin_volumes_Å3": {"Mg": 5.1, "Co": 9.7, "Sn": 23.4, "V": 7.6, "P": 2.8, "O": 15.4}}, "ground_state": {"method": "r²SCAN+U", "program": "our DFT code", "energy_above_hull_meV_per_atom": 60, "magnetic_order": "ferrimagnetic", "kind_of_order_is_decided_in_this_method": false}, "notes_on_the_results": {"notes": ["The remaining notes are on the crystal's structure and ground state.", "The magnetic order is undecided, since the lowest states are too close to rank with confidence."]}, "run_times": {"this_property": ["Our DFT code, r²SCAN+U single point with Bader charges (37 atoms, 80 k-points, spin-polarised): 6.2 min on 16 vCPUs (Intel Xeon)."]}}